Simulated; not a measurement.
{"formula": "Rb2Se", "space_group": "Fm-3m", "property": "spin–orbit splittings at the band edges", "method": {"name": "r²SCAN with spin–orbit coupling", "program": "dft", "known_error": "In our tests on 11 semiconductors with no atom heavier than tellurium, r²SCAN's split-off energies were typically 5% under the measured ones (in Carrier and Wei, arXiv:cond-mat/0403409), while its gaps are usually too narrow, and its spin splittings have had only one test against measurement (Sakano et al., arXiv:1205.3005)."}, "notes": ["The bands, and so the gap, were made self-consistent with spin–orbit coupling, with no atom moved.", "The crystal has an inversion, which with time reversal keeps every level twofold, so no band's spins are split.", "The remaining notes are on the crystal's structure and ground state.", "The gap in r²SCAN+rVV10 is typically 20 to 30% too narrow, by our tests."], "structure": {"cell": {"a": 7.98}, "sites": [["Rb", "8c", 0.25, 0.25, 0.25], ["Se", "4a", 0, 0, 0]], "relaxed_in": "r²SCAN+rVV10", "starting_structure": "a measured one from the Crystallography Open Database"}, "values": {"r²SCAN_gap_without_the_coupling_eV": 2.25, "r²SCAN_gap_with_the_coupling_eV": 2.17, "valence_top_at": "X", "conduction_bottom_at": "Γ", "valence_spin_splitting_meV": 0, "valence_spin_splitting_coefficient_α_eV_Å": 0, "conduction_spin_splitting_meV": 0, "conduction_spin_splitting_coefficient_α_eV_Å": 0}, "ground_state": {"method": "r²SCAN+rVV10", "program": "dft", "energy_above_hull_meV_per_atom": 0, "magnetic_order": "none"}, "notes_on_the_results": {"notes": ["Without the coupling, neither edge is a threefold level that lies clear of the other bands, so no split-off energy is given."]}, "run_times": {"this_property": ["r²SCAN single point, 2 runs (3 atoms): 2 s (4×4×4 k-mesh) and 5 s (7×7×7 k-mesh) on 4 vCPUs (AMD EPYC).", "r²SCAN single point with band energies, 2 runs (3 atoms, 4×4×4 k-mesh): 4 s (bands at 33 k-points) and 4 s (bands at 6 k-points) on 4 vCPUs (AMD EPYC).", "r²SCAN+SOC single point with band energies (3 atoms, 4×4×4 k-mesh, with a search for the band edges over many further k-points): 6 s on 4 vCPUs (AMD EPYC).", "Together these used 84 vCPU-seconds."]}}